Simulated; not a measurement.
{"title": "A matched pair for the selective deposition of Al: AlH₃(NMe₃), with no inhibitor, on Cu(111) and on SiOCH", "precursor": "AlH₃(NMe₃) [trihydrido(trimethylamine)aluminium]", "co-reactant": "H₂ [hydrogen]", "series": ["Selective deposition: each precursor, with no inhibitor, on two surfaces. The first is bare Cu(111), and the second is methylated amorphous SiO₂ (a model of SiOCH), with 2.8 Si–CH₃ and 1.4 OH per nm²"], "method": "Plane-wave PAW DFT, on periodic slabs. Learned potentials quenched any glass and proposed the poses and paths, and r²SCAN+rVV10 refined the lowest, so it gives the structures, bond lengths and charges. The other functionals' energies are single points on those structures, with hybrids only where the slab has a gap. A lower pose or path may exist, and only a few sorts of first reaction were searched.", "known_errors": "Such calculations failed our test of whether they predict a measured selectivity. A kinetic rule, which we fixed beforehand, turned their energies into a call of growth on one surface, on the other, or with no selectivity. It was right for 22 of 50 published cases (44%), where always saying “no selectivity” is right for 25. Of the 25 selective cases it got 6 and had 3 backwards, and it called 9 of the other 25 selective. Where all the functionals agreed it was right for 19 of 38. On 24 further cases it got 11, as does that same guess. This tests the slabs, the energies and that rule together, and says nothing of any one energy's accuracy. The simpler comparisons of rates that are given here weren't tested themselves, and neither they nor the methods' agreement should be read as a forecast of whether or where a film grows. Each surface is one small, ideal patch, which is taken to stay as it is. A rate is that of the most reactive site that was found, however scarce, so a face with few such sites can seem as reactive as one with many. Steps, grain boundaries, dirt, later reactions, the precursor's decomposition in the gas and the growth of nuclei are left out, so a ratio of first steps' rates isn't a film's selectivity. This method's transition states missed our check against measurements: r²SCAN+rVV10 put 18 of 19, mostly of small molecules on silicon and metals, lower against the gas than experiments do, and was off by 0.38 eV on average (76% of their mean size, or 3.7 decades in a rate at 250 °C), and rev-vdW-DF2 by 0.30 eV (59%). A second check judged r²SCAN+rVV10's mean errors by pass marks that we fixed beforehand. Its measurements are mostly of small molecules, and its desorptions mostly of weakly bound ones, near 200 K. The 55 free-energy barriers to desorption from metals were 22% off, mostly too high, which passes, but is no better than guessing one value for all (rev-vdW-DF2 was 30% off, mostly too low, and misses). Without Au and Ag r²SCAN+rVV10's error is 32%, which would miss. The 31 on bare oxides and graphite were 18% off, which passes (rev-vdW-DF2 was 29% off, and misses). The 20 prefactors of desorption were 1.5 decades off, mostly too high, which only just passes, but is no better than guessing one value for all. The 16 free-energy barriers to a first reaction on metals were 26% off, mostly too low, which misses (rev-vdW-DF2 was 26% off, mostly too low, and misses). The 14 free-energy barriers to a layer's decomposition on metals were 51% off, mostly too high, which misses, and is no better than guessing one value for all (rev-vdW-DF2 was 50% off, and misses). The worst was four times too high, in a perfect layer that left its fragments no free site, and 3 more layers gave no value. The 10 chances that a precursor reacts at a collision were 4.2 decades off, too high in 8, which misses, and is no better than guessing one value for all (rev-vdW-DF2 was 4.0 decades off, too high in 8, and misses). About half of those references are our estimates from the dose that saturates a face, whereas the calculation is for its best site. The 12 chances that H₂ or CH₄ reacts at a collision with a metal were 1.6 decades off, too high in 12, which passes (rev-vdW-DF2 was 1.0 decades off, too high in 10, and passes). The 43 full layers' densities were 27% off, which misses. On metals the outcome was right for 42 of 43 molecules that react on heating, and 18 of 27 that leave whole, which misses. Another 5 of its slowest cases hadn't ended. No rate was checked for a precursor of Mo, Ru or Hf, on a native oxide, or for any precursor on a layer. The SiOCH slab may not be in its lowest form. ", "definitions": "Energies are electronic ones, in eV, with no zero-point term. A binding energy, a top and a reaction energy count from the surface and the molecule apart, and are negative where they lie lower. A reaction's top is its highest saddle, or what stands in for one, and its products may lie higher still. Its barrier is that top above the whole molecule's bound state, as it's given. No barrier was searched between that state and the gas or a path's start, so the desorption barrier is taken as the binding's size. A reaction's values are those of the site where its path was followed, and its product may lie lower at another. A table of the fastest reaction's rates takes each method's own fastest at each temperature. A star marks what is bound to the surface, and ·H a molecule or ligand that has taken up a hydrogen.", "rates": {"about": "Rates are by transition-state theory, from each named method's energies on r²SCAN+rVV10's structures, with a value for each temperature. The spread is the range of the methods' logarithms. rev-vdW-DF2 and optB88-vdW are close kin, so their agreement shows little. Gases are ideal, with their translation, rigid rotation, symmetry number and spin. Calculated vibrations are r²SCAN+rVV10's harmonic ones, of the whole molecule and of the surface's light atoms that it engages. A small imaginary one counts as real, and any under 50 cm⁻¹ is raised to that. Estimated vibrations come from a rule of ours, which turns a gas's rigid motions into soft vibrations and is fitted to calculated ones, so their prefactors are only typical ones. On 919 calculated states, most of them outside that fit, it misses the free energy's thermal part by 12% on average (about 13-fold in a rate at 280 °C), and by far more with bulky ligands, so it's shifted to match a like calculated state where there is one. Every site is taken to cover 0.2 nm², to match the calculated one, to ignore its neighbours and to trap each molecule that strikes it while it's empty. Desorption follows from that by detailed balance. “At once” marks a constant over kT/h, about 10¹³ s⁻¹, where this theory fails and no spread is given. A reaction's rate is how fast an unreacted site is converted for good, if that were its only reaction. A product can fall back until its by-product leaves, or until a further step uses it up, which is assumed to take a second. Only the time that a site spends unreacted is counted, so a rate can exceed that step's. A reaction with no barrier, whose product lies below the bound molecule, is taken straight from the gas, with no wait as that molecule, so its rate is an upper limit. An H atom that splits off an arriving molecule on a metal is assumed not to return. The rate includes the wait for a molecule, so it can't exceed the collisions, and methods that all reach that limit may still differ on the barrier. Tunnelling, other conformers and a weakly bound molecule's free gliding are left out, so the spread isn't the whole error. These are single steps on an ideal face, and not rates of growth.", "celsius": [150, 250, 350], "pressures_Pa": {"precursor": 10, "co-reactant": 100}}, "surfaces": {"Cu(111)": {"is": "bare Cu(111)", "work_function_eV": {"r²SCAN+rVV10": 4.93}}, "SiOCH": {"is": "methylated amorphous SiO₂ (a model of SiOCH), with 2.8 Si–CH₃ and 1.4 OH per nm²", "note": "This is one patch of 1.5 nm² of one glass, whose sites differ from each other and from other patches'. It has strained small rings, and hollows about 5 Å deep. Its methyls are all on top, where a real low-k film also has them inside, and often pores.", "slab's_band_edges_from_the_vacuum_eV": {"r²SCAN+rVV10": {"highest_filled": -7.73, "lowest_empty": -1.43}, "HSE06-D3(BJ)": {"highest_filled": -8.57, "lowest_empty": -1.24}}}}, "precursor_on_the_clean_surfaces": {"Cu(111)": {"cell": "0.88 nm², 64 atoms before the gas, 4×4 k-points and 510 eV", "whole_molecule": {"held_by": "3 bonds between its Al and the face's Cu and 2 bonds between its H and the face's Cu", "shortest_distances_Å": {"its Al to the face's Cu": 2.46, "its H to the face's Cu": 1.6}, "its_most_stretched_bond": "Al–H, by 11%", "bader_charge_of_the_bound_molecule_e": 0.36, "binding_energy_eV": {"r²SCAN+rVV10": -1.93, "rev-vdW-DF2": -1.48, "optB88-vdW": -1.42, "spread": "0.51 eV (26%)"}, "vibrations": "calculated", "desorption": {"log10_prefactor_per_second_at_250_C": 17.0, "log10_rate_constant_per_second": {"r²SCAN+rVV10": [-5.1, -0.8, 2.0], "rev-vdW-DF2": [0.4, 3.6, 5.7], "optB88-vdW": [1.0, 4.1, 6.2], "spread": [6.1, 4.9, 4.2]}}}, "fastest_reaction_by_r²SCAN+rVV10_at_250_C": {"equation": "AlH₃(NMe₃) → AlH₂(NMe₃)* + H*", "doubts": ["Some of these results are doubtful; see the notes after them."], "sort": "scission of its Al–H bond", "bader_charge_of_the_gas's_atoms_at_its_end_e": 0.43, "reaction_energy_eV": {"r²SCAN+rVV10": -2.16, "rev-vdW-DF2": -1.67, "optB88-vdW": -1.59, "spread": "0.57 eV (26%)"}, "vibrations": "calculated", "notes_on_the_results": {"doubts": ["No barrier was found on the path to its product, so its rate is an upper limit.", "Its reaction energy is that of a lower form of the product, to which no way was calculated."]}}, "log10_rate_of_the_fastest_reaction_per_site_per_second": {"r²SCAN+rVV10": [4.4, 4.4, 4.3], "rev-vdW-DF2": [4.4, 4.4, 4.3], "optB88-vdW": [4.4, 4.4, 4.3], "spread": [0.0, 0.0, 0.0]}, "other_reactions": [{"equation": "AlH₃(NMe₃) → AlH₃* + NMe₃*", "doubts": ["Some of these results are doubtful; see the notes after them."], "r²SCAN+rVV10": {"top_eV": -1.17, "reaction_energy_eV": -1.72}, "notes_on_the_results": {"doubts": ["At 250 °C its product mostly falls back.", "Its saddle is very loose, or another motion's.", "Its reaction energy is that of a lower form of the product, to which no way was calculated."]}}]}, "SiOCH": {"cell": "1.45 nm², 109 atoms before the gas, 1×1 k-points and 540 eV", "whole_molecule": {"held_by": "1 dihydrogen bond between its H and the face's H", "shortest_distances_Å": {"its H to the face's H": 1.54}, "bader_charge_of_the_bound_molecule_e": 0.06, "binding_energy_eV": {"r²SCAN+rVV10": -0.78, "rev-vdW-DF2": -0.75, "optB88-vdW": -0.95, "HSE06-D3(BJ)": -0.87, "ωB97M-V": -0.8, "spread": "0.20 eV (26%)"}, "vibrations": "calculated", "desorption": {"log10_prefactor_per_second_at_250_C": 16.5, "log10_rate_constant_per_second": {"r²SCAN+rVV10": [8.6, 10.1, 11.1], "rev-vdW-DF2": [8.9, 10.4, 11.3], "optB88-vdW": [6.5, 8.5, 9.7], "HSE06-D3(BJ)": [7.6, 9.3, 10.4], "ωB97M-V": [8.3, 9.9, 10.9], "spread": [2.4, 1.9, 1.6]}}}, "fastest_reaction_by_r²SCAN+rVV10_at_250_C": {"equation": "O–H* + AlH₃(NMe₃) → O–AlH₂(NMe₃)* + H₂", "sort": "exchange of its H with the face's O–H", "lengths_at_its_top_Å": {"O–H, parting": 1.17, "Al–H, parting": 1.77, "H–H, forming": 1.09, "Al–O, forming": 2.02}, "barrier_eV": {"r²SCAN+rVV10": 0.48, "rev-vdW-DF2": 0.53, "optB88-vdW": 0.56, "HSE06-D3(BJ)": 0.56, "ωB97M-V": 0.61, "spread": "0.13 eV (27%)"}, "top_eV": {"r²SCAN+rVV10": -0.3, "rev-vdW-DF2": -0.23, "optB88-vdW": -0.39, "HSE06-D3(BJ)": -0.31, "ωB97M-V": -0.19, "spread": "0.20 eV (67%)"}, "reaction_energy_with_the_by_product_in_the_gas_eV": {"r²SCAN+rVV10": -1.98, "rev-vdW-DF2": -1.9, "optB88-vdW": -2.11, "HSE06-D3(BJ)": -1.93, "ωB97M-V": -1.97, "spread": "0.21 eV (11%)"}, "desorption_barrier_of_the_by_product_eV": {"r²SCAN+rVV10": 0.04, "rev-vdW-DF2": 0.05, "optB88-vdW": 0.07, "HSE06-D3(BJ)": 0.06, "ωB97M-V": 0.05, "spread": "0.03 eV"}, "vibrations": "calculated", "log10_prefactor_per_second_at_250_C": 11.7}, "log10_rate_of_the_fastest_reaction_per_site_per_second": {"r²SCAN+rVV10": [3.0, 2.3, 1.9], "rev-vdW-DF2": [2.1, 1.6, 1.2], "optB88-vdW": [3.9, 3.1, 2.6], "HSE06-D3(BJ)": [3.1, 2.3, 1.9], "ωB97M-V": [1.7, 1.2, 1.0], "spread": [2.2, 1.9, 1.6]}, "other_reactions": [{"equation": "AlH₃(NMe₃) → AlH₃* + NMe₃", "doubts": ["Some of these results are doubtful; see the notes after them."], "r²SCAN+rVV10": {"top_eV": 0.08, "reaction_energy_with_the_by_product_in_the_gas_eV": 0.44}, "notes_on_the_results": {"doubts": ["Its saddle is very loose, or another motion's."]}}]}}, "co_reactant_on_the_clean_surface": {"Cu(111)": {"cell": "0.88 nm², 64 atoms before the gas, 4×4 k-points and 510 eV", "whole_molecule": {"held_by": "no bond or hydrogen bond, going by distances", "shortest_distances_Å": {"its H to the face's Cu": 2.99}, "bader_charge_of_the_bound_molecule_e": -0.01, "binding_energy_eV": {"r²SCAN+rVV10": -0.04, "rev-vdW-DF2": -0.04, "optB88-vdW": -0.06, "spread": "0.02 eV"}, "vibrations": "calculated", "desorption": {"log10_prefactor_per_second_at_250_C": 11.4, "log10_rate_constant_per_second": {"r²SCAN+rVV10": [11.9, 11.8, 11.7], "rev-vdW-DF2": [12.0, 11.9, 11.8], "optB88-vdW": [11.8, 11.7, 11.6], "spread": [0.2, 0.2, 0.2]}}}, "fastest_reaction_by_r²SCAN+rVV10_at_250_C": {"equation": "H₂ → H* + H*", "doubts": ["Some of these results are doubtful; see the notes after them."], "sort": "scission of its H–H bond", "lengths_at_its_top_Å": {"H–H, parting": 0.91}, "bader_charge_of_the_gas's_atoms_at_its_end_e": -0.6, "barrier_eV": {"r²SCAN+rVV10": 0.37, "rev-vdW-DF2": 0.57, "optB88-vdW": 0.68, "spread": "0.31 eV (84%)"}, "top_eV": {"r²SCAN+rVV10": 0.33, "rev-vdW-DF2": 0.53, "optB88-vdW": 0.62, "spread": "0.29 eV (88%)"}, "reaction_energy_eV": {"r²SCAN+rVV10": -0.73, "rev-vdW-DF2": -0.38, "optB88-vdW": -0.28, "spread": "0.45 eV (62%)"}, "vibrations": "calculated", "log10_prefactor_per_second_at_250_C": 9.6, "notes_on_the_results": {"doubts": ["By r²SCAN+rVV10 at 250 °C its H could return within a second, so its rate holds only if that H is carried off.", "Its reaction energy is that of a lower form of the product, to which no way was calculated."]}}, "log10_rate_of_the_fastest_reaction_per_site_per_second": {"r²SCAN+rVV10": [0.7, 1.4, 1.8], "rev-vdW-DF2": [-1.7, -0.6, 0.2], "optB88-vdW": [-2.8, -1.5, -0.6], "spread": [3.5, 2.9, 2.4]}}}, "comparison": {"about": "These are calculated steps on ideal slabs, and no forecast of whether or where a film grows, even where the methods agree. A rule that we built on such steps called 22 of 50 published cases of selective deposition rightly (44%), where always saying “no selectivity” gets 25. What follows comes from the same states as the rates above. The precursor's uptake is how often an empty site gains it for at least a second. Where the bound molecule stays that long, every collision is assumed to count, less any that a calculated saddle before that state turns back. Otherwise it's the collisions times the chance of its likeliest reaction that leaves its central atom there. It has a range where a product can fall back or carry that atom off, or where the whole molecule, if it ignored its neighbours, would fill most sites but leaves within a second, as the further step that uses that state up takes a second or no time. Where r²SCAN+rVV10 has a by-product leave within that second, its calculated exit is the further step, and gives no range.", "log10_of_the_precursor's_uptake_on_Cu(111)_over_that_on_SiOCH": {"r²SCAN+rVV10": [1.4, 2.1, 2.5], "rev-vdW-DF2": [2.3, 2.8, 3.1], "optB88-vdW": [0.5, 1.2, 1.8], "spread": [1.8, 1.6, 1.3]}, "at_250_C": "By r²SCAN+rVV10, on Cu(111) the precursor binds by 1.9 eV and stays, and is assumed to be taken up at every collision, which is an upper limit, as any barrier on its way in is left out. On SiOCH the precursor is taken up by reacting (O–H* + AlH₃(NMe₃) → O–AlH₂(NMe₃)* + H₂), at about 10^2 s⁻¹. Its calculated uptake is at least tenfold faster on Cu(111) by all 3 methods. It's over 1 s⁻¹ on both by all 3 methods."}}